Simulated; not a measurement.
{"formula": "BaUSi2O8", "space_group": "Cmcm", "property": "lattice thermal conductivity", "of": {"temperature_K": 300}, "method": {"name": "harmonic phonons by finite displacements in r²SCAN", "program": "Our DFT code for the forces and phonopy 4.13 for the interpolation, with our own scripts for the force constants and sums", "known_error": "In our tests of r²SCAN, 11 of 136 crystals with a measured structure had an imaginary mode, and in 7 crystals whose lowest mode was at 20i to 73i cm⁻¹, VASP's lay within 9 cm⁻¹ of it."}, "notes": ["Wavevectors q are in the reciprocal axes of the conventional cell.", "The vibrations are calculated without spin–orbit coupling, which can shift them with such heavy atoms.", "The remaining notes are on the crystal's structure and ground state.", "Where empty 5f levels set the gap, that in r²SCAN can be far narrower than a hybrid functional's, and we haven't tested it against measurement.", "With spin–orbit coupling a gap in r²SCAN is usually too narrow, so it needn't be nearer the real one than the gap without."], "caution": "Some of these results are doubtful; see the notes after them.", "structure": {"cell": {"a": 5.693, "b": 16.42, "c": 7.656}, "sites": [["Ba", "4c", 0, 0.2901, 0.25], ["U", "4c", 0, 0.6216, 0.25], ["Si", "8f", 0, 0.0957, 0.5409], ["O", "4a", 0, 0, 0], ["O", "4c", 0, 0.5115, 0.25], ["O", "4c", 0, 0.733, 0.25], ["O", "4c", 0, 0.8935, 0.25], ["O", "16h", 0.2307, 0.1405, 0.0365]], "relaxed_in": "r²SCAN", "starting_structure": "a calculated one from the Materials Project"}, "values": {"conductivity_W_per_m_K": null}, "ground_state": {"method": "r²SCAN", "program": "our DFT code", "energy_above_hull_meV_per_atom": 6, "magnetic_order": "none"}, "notes_on_the_results": {"notes": ["No conductivity was calculated, since the Boltzmann equation needs every phonon to be real.", "There are imaginary modes at 5 of the 6 wavevectors that were calculated. The lowest calculated mode is 85i cm⁻¹ at q = (0, 0, 1/2). It has 91% of its kinetic energy on O. O moves furthest. So the crystal would distort at 0 K, unless zero-point motion prevents it. Heat can make such a structure stable, which harmonic phonons can't show."]}, "run_times": {"this_property": ["Our DFT code, r²SCAN single point (24 atoms, 48 k-points): 26 s on 4 vCPUs (AMD EPYC).", "Our DFT code, r²SCAN single point, 98 runs: from 10 s (24 atoms, 48 k-points) to 30 s (48 atoms, 24 k-points) on 16 vCPUs (AMD EPYC), summing to 31 min.", "Our DFT code, r²SCAN DFPT permittivity and Born charges with their ground state (24 atoms, 48 k-points, 48-point k-mesh for the field's response in a reduced basis): 3.7 min on 16 vCPUs (AMD EPYC).", "phonopy, phonon spectrum and thermal properties from given force constants (24 atoms): 6 s on 4 vCPUs (AMD EPYC).", "phonopy, phonon density of states from given force constants (24 atoms): 3 s on 4 vCPUs (AMD EPYC).", "Together these used 9.4 vCPU-hours."]}}